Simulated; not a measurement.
{"formula": "YPdAsO", "space_group": "P4/nmm", "property": "Bader charges", "method": {"name": "r²SCAN, with Bader's analysis of the density", "program": "our DFT code", "known_error": "In our tests on over 100 crystals, our DFT code's and VASP's mean charges of an element differed by 0.01 e in the median, and by about 0.3 e at most, in perchlorates, where our DFT code's match a calculation with all the electrons."}, "notes": ["A Bader charge is not an oxidation state: in a salt it's usually smaller, and in an alloy it also counts how the atoms share the space.", "Our own script averages the atoms' charges, and gives any maximum of the density on a bond between two like atoms of a non-metal or metalloid to those atoms.", "Electrons between the atoms, as in an electride, count as an atom's unless the density has a maximum there."], "structure": {"origin_choice": 2, "cell": {"a": 4.081, "c": 8.064}, "sites": [["Y", "2c", 0.25, 0.25, 0.3733], ["Pd", "2a", 0.75, 0.25, 0], ["As", "2c", 0.25, 0.25, 0.8258], ["O", "2b", 0.75, 0.25, 0.5]], "relaxed_in": "r²SCAN", "starting_structure": "a calculated one from the Open Quantum Materials Database"}, "values": {"mean_charges_e": {"Y": 2.13, "Pd": -0.27, "As": -0.43, "O": -1.43}, "mean_basin_volumes_Å3": {"Y": 13.8, "Pd": 18.1, "As": 21.9, "O": 13.3}}, "ground_state": {"method": "r²SCAN", "program": "our DFT code", "energy_above_hull_meV_per_atom": 77, "magnetic_order": "none"}, "run_times": {"this_property": ["Our DFT code, r²SCAN single point with Bader charges (8 atoms, 648 k-points): 21 s on 4 vCPUs (Intel Xeon)."]}}